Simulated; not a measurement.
{"formula": "Co2Ni8Ir", "space_group": "C2/m", "property": "magnetic ground state among collinear orders", "method": {"name": "r²SCAN", "program": "dft", "known_error": "On metals of V to Ni other than oxides and halides in our tests, it told rightly whether a magnet has a net moment or is an antiferromagnet in 82 of 96, made strong magnets' net moments 14% too large on average, and gave moments to 13 of 22 that have no magnetic order. Its competing phases and elements may have used any of our builds. Put on one zero, their energies agreed within 0.13 meV per atom in nine of ten, but about one magnetic run in fifty ended in another state."}, "notes": ["The moments are spins alone, and a site's is that within a sphere whose radius is about 0.4 of its atom's shortest bond.", "A label such as Ni1 counts that element's sites, in the structure's order.", "The values with spin–orbit coupling rest on a further run, with no atom moved and the spins started along c. All the others leave it out.", "Moments that are too large can reverse the polarisation's sign, as they do in iron.", "r²SCAN puts the magnetic metals Cr, Fe and Co too low in energy beside many of their compounds, so one that has been made can seem unstable, most of all where that element is among its competing phases.", "In our tests r²SCAN made most magnetic metals' net moments too large, a few by over half. A weak moment can be several times too large, and even a large one may not be real.", "The magnetic orders were compared without spin–orbit coupling, which is strong on Ir, and can change which is lowest."], "caution": "Some of these results are doubtful; see the notes after them.", "values": {"magnetic_order": "ferromagnetic", "kind_of_order_is_decided_in_this_method": true, "net_moment_μB_per_formula_unit": 10.48, "magnetisation_T": 1.01, "site_moments_μB": {"Co": 2.05, "Ni1": 0.8, "Ni2": 0.83, "Ni3": 0.8, "Ni4": 0.79, "Ir": 0.71}, "spin_polarisation_at_fermi_level_percent": -68, "with_spin_orbit": {"sizes_of_spin_moments_μB": {"Co": 2.05, "Ni": 0.8, "Ir": 0.69}, "net_spin_moment_μB_per_formula_unit": 10.42}, "without_it_on_the_same_k_points": {"sizes_of_spin_moments_μB": {"Co": 2.05, "Ni": 0.81, "Ir": 0.73}, "net_spin_moment_μB_per_formula_unit": 10.54}, "list_of_orders": [{"order": "parallel spins", "energy_meV_per_magnetic_atom": 0}, {"order": "spins opposed in none of the Co–Ni3 pairs at 2.44 Å, none of the Co–Co pairs at 2.44 Å, all of the Ni4–Ni4 pairs at 2.46 Å, none of the Ni2–Ni2 pairs at 2.46 Å and all of the Ni1–Ni1 pairs at 2.55 Å", "energy_meV_per_magnetic_atom": 38}, {"order": "spins opposed in none of the Co–Ni3 pairs at 2.44 Å, none of the Co–Co pairs at 2.44 Å, none of the Ni4–Ni4 pairs at 2.46 Å, all of the Ni2–Ni2 pairs at 2.46 Å and none of the Ni1–Ni1 pairs at 2.55 Å (0.5 to 0.8 μB on Ni)", "energy_meV_per_magnetic_atom": 53}]}, "structure": {"cell": {"a": 12.795, "b": 3.503, "c": 5.565, "beta": 104.66}, "sites": [["Co", "4i", 0.274, 0, 0.371], ["Ni", "4i", 0.0927, 0, 0.4539], ["Ni", "4i", 0.1841, 0, 0.9099], ["Ni", "4i", 0.3611, 0, 0.8146], ["Ni", "4i", 0.4515, 0, 0.2789], ["Ir", "2a", 0, 0, 0]], "relaxed_in": "r²SCAN", "starting_structure": "a calculated one from the Alexandria database"}, "ground_state": {"method": "r²SCAN", "program": "dft", "energy_above_hull_meV_per_atom": 16}, "notes_on_the_results": {"notes": ["By their coarse meshes of k-points, the list's energies can be several meV off.", "The polarisation is averaged over about 0.1 eV, and is negative since it favours the minority spin.", "This is the lowest state found from 46 collinear starts. The list's distances and energies, per Co or Ni atom, are from rougher runs with fewer k-points, on the structure relaxed from parallel spins. With the two compared states relaxed and with the full k-points, the best other state lies 38 meV per Co or Ni atom higher. The list leaves out further states, from +70 up."]}}